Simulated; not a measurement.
{"formula": "CuBSeS", "space_group": "Cc", "property": "self-trapping of a carrier as a small polaron", "of": {"carrier": "hole"}, "method": {"name": "r²SCAN supercell at one k-point, searched from several distortions in PBEsol, with the carrier's self-interaction avoided by taking its energy from an orbital of the distorted, neutral cell and its forces from a run with a twentieth of it", "program": "VASP 6.6.1, with our DFT code for the permittivities", "known_error": "In 34 cases in oxides and halides, of which only three were free holes, it agreed with measurement on whether a carrier traps itself."}, "notes": ["A starting distortion around a single atom was calculated for Cu, Se and S, and for no other element.", "The remaining notes are on the crystal's structure and ground state.", "r²SCAN puts Cu's and Ag's filled d levels too high, so such a compound's gap is typically 0.6 to 1.1 eV too narrow, and can close."], "structure": {"cell": {"a": 7.272, "b": 7.272, "c": 5.846, "beta": 127.08}, "sites": [["Cu", "4a", 0, 0.137, 0], ["B", "4a", 0.0228, 0.385, 0.5011], ["Se", "4a", 0.165, 0.1479, 0.7502], ["S", "4a", 0.1161, 0.4019, 0.2516]], "relaxed_in": "r²SCAN", "starting_structure": "a calculated one from the Open Quantum Materials Database"}, "values": {"trapping_energy_eV": 0.0}, "ground_state": {"method": "r²SCAN", "program": "our DFT code", "energy_above_hull_meV_per_atom": 35, "magnetic_order": "none"}, "notes_on_the_results": {"notes": ["The supercell has 64 atoms, and its images lie 10.3 Å apart. In that cell, at one mean-value k-point, away from Γ, VASP relaxed six starting distortions with PBEsol, in which none bound the hole, and then the likeliest of them with r²SCAN. In r²SCAN, at that k-point, the undistorted cell's highest filled orbital is 59% on Cu, 22% on Se and 17% on S, counting only what lies within spheres about the atoms.", "No self-trapped hole was found. From the likeliest starting structure it spread too far to count as localised in both functionals, even when the forces that it exerts on the atoms were artificially increased. So the trapping energy is given as 0. A large polaron, wider than the cell, isn't ruled out."]}, "run_times": {"this_property": ["Our DFT code, r²SCAN single point (8 atoms, 75 k-points): 12 s on 4 vCPUs (AMD EPYC).", "Our DFT code, r²SCAN DFPT Γ-point phonons, permittivity and Born charges with their ground state (8 atoms, 120 k-points, further k-points of its own for the field's response): 44 s on 16 vCPUs (AMD EPYC)."]}}